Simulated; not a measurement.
{"material": "amorphous Hf₂Nb₂O₉ on 4H-SiC", "family": "amorphous insulators on GaN and silicon carbide", "design": {"channel": "4H-SiC", "host": "Hf", "guest": "Nb", "share": 0.5, "nitrogen": 0}, "what": "one cell of amorphous Hf₂Nb₂O₉", "formula": "Hf16Nb16O72", "method": "Quenched from the melt with the learned potential PET-MAD, which also gave the vibrations, and relaxed with its cell in r²SCAN (our DFT code). The gap with vibrations is from one snapshot, so its difference from the gap at rest is noisy. A gap is at Γ. It passes over one filled level for every 20 anions, and up to as many empty ones that are spread over fewer than ten atoms. The number of empty levels that are passed over is 0 in r²SCAN, 0 in HSE06, and in dielectric-dependent PBE0 0 at rest and 4 in the snapshot. So those four gaps may not all end on the same level. With no empty level passed over in each, and the same filled ones, the gaps would be 3.79, 4.87, 5.71 and 5.00 eV. Our DFT code is version 0.2.0, and VASP is version 6.6.1, in our patched build r10. PET-MAD gives forces in two ways, as the gradient of its energy and by a quicker direct prediction, which needn't agree with it. This cell was quenched with the gradient, and the glasses in the method's own check against measurements with the direct forces. The optical permittivity is from r²SCAN in VASP.", "check_against_measurements": {"summary": "Barriers for holes were compared with 18 photoemission values from three groups, mostly of simple oxides on GaN. A change of insulator within one group's values was 0.63 eV off, against 1.03 eV for predicting no change, but among the metal oxides alone it was hardly better than predicting no change. Barriers for electrons failed the same check (1.6 eV off, no better than no change), and oxynitrides, the interface's own dipole and the other properties are unchecked.", "properties": {"barrier for holes": {"bar": "missed, with an error in a change of 0.63 eV, where 0.5 was allowed and predicting no change gives 1.03", "least_change_taken_as_resolved": "0.65 eV"}}, "failed": {"barrier for electrons": "an error in a change of 1.63 eV, against a bar of 0.50 and 1.60 for predicting no change"}}, "known_limit": "Against 12 measured cases on GaN and SiC, ten of this method's conduction edges were within about 0.8 eV, as often high as low. MgO's was about 3 eV too low, and that of an oxide of Al and Ti 1.5 eV too high. So a change in the barrier for electrons between insulators was no better than predicting none.", "caveats": ["By our own rule, a cell is partly crystallised if its cations' strongest Bragg peak is over half a perfect crystal's. Glassy ones have 0.15 to 0.4 of it, and some lie between.", "The hybrid's gaps of these glasses can miss those of real films by about 2 eV either way. Silica's is 9.9 eV against a measured 8.9 (Afanas'ev and Stesmans, 2000), and MgO's barriers on GaN are 2.3 eV for holes and 0.1 for electrons, against a measured 1.2 and 2.8 (Supardan and colleagues, 2019)."], "quench_ps": 13.8, "partly_crystallised": false, "density_g_cm3": 5.807, "optical_permittivity_zz": 3.881, "gap_ev": {"r2scan": 3.792, "hse06": 4.873, "dielectric_dependent_pbe0": 5.714, "dielectric_dependent_pbe0_with_vibrations": null}, "cations": {"Hf": {"anions_around": 6.312, "median_bond_angstrom": 2.093}, "Nb": {"anions_around": 5.5, "median_bond_angstrom": 1.945}}, "largest_force_left_ev_angstrom": 0.219, "structure_from_learned_potential": {"lattice_angstrom": [[11.8, 0.0, 0.0], [0.0, 11.8, 0.0], [0.0, 0.0, 11.8]], "sites_fractional": [["Hf", 0.1897, 0.2687, 0.4502], ["O", 0.1981, 0.2514, 0.6217], ["O", 0.9991, 0.7859, 0.7801], ["Hf", 0.9246, 0.8814, 0.1512], ["O", 0.0878, 0.5143, 0.7651], ["O", 0.8635, 0.487, 0.3817], ["O", 0.7937, 0.4308, 0.9198], ["O", 0.4368, 0.0584, 0.6791], ["O", 0.4605, 0.2321, 0.2343], ["O", 0.5647, 0.9825, 0.0789], ["O", 0.5655, 0.2187, 0.4508], ["O", 0.6553, 0.3347, 0.3009], ["O", 0.2533, 0.8476, 0.3685], ["O", 0.3424, 0.3267, 0.4203], ["Nb", 0.7084, 0.1929, 0.3459], ["Hf", 0.6373, 0.1438, 0.0437], ["O", 0.923, 0.3172, 0.1732], ["O", 0.4311, 0.9506, 0.8792], ["Hf", 0.5561, 0.0655, 0.5451], ["Nb", 0.4922, 0.3503, 0.3607], ["O", 0.9037, 0.8323, 0.9662], ["Hf", 0.4508, 0.1413, 0.8293], ["Nb", 0.7305, 0.5504, 0.8401], ["O", 0.4192, 0.6828, 0.2832], ["O", 0.7919, 0.5073, 0.1451], ["O", 0.4848, 0.7415, 0.0227], ["O", 0.8564, 0.2406, 0.3816], ["Nb", 0.4315, 0.3151, 0.1065], ["O", 0.9257, 0.693, 0.1471], ["O", 0.8675, 0.6099, 0.7676], ["O", 0.0562, 0.4696, 0.2367], ["O", 0.8472, 0.0827, 0.8174], ["Nb", 0.1877, 0.2406, 0.7786], ["Hf", 0.9484, 0.1254, 0.9539], ["O", 0.6176, 0.3119, 0.077], ["O", 0.7946, 0.794, 0.4972], ["O", 0.2704, 0.3166, 0.1119], ["O", 0.2188, 0.8547, 0.8447], ["Nb", 0.8307, 0.6325, 0.4535], ["Hf", 0.755, 0.6658, 0.1358], ["O", 0.0438, 0.2202, 0.8166], ["Hf", 0.5697, 0.6465, 0.3609], ["Nb", 0.9556, 0.369, 0.3368], ["Nb", 0.5439, 0.8786, 0.969], ["O", 0.4438, 0.4448, 0.2193], ["O", 0.4451, 0.461, 0.0075], ["Hf", 0.4338, 0.6004, 0.1201], ["O", 0.0567, 0.9977, 0.9052], ["O", 0.752, 0.6782, 0.3162], ["Nb", 0.069, 0.8473, 0.9307], ["Nb", 0.1684, 0.5278, 0.8986], ["Hf", 0.8222, 0.7799, 0.824], ["Nb", 0.7224, 0.023, 0.756], ["O", 0.1035, 0.6826, 0.2978], ["O", 0.1044, 0.4633, 0.0359], ["O", 0.4894, 0.6859, 0.5389], ["O", 0.0703, 0.2186, 0.0351], ["O", 0.7051, 0.1288, 0.2047], ["O", 0.1933, 0.6927, 0.6442], ["O", 0.6151, 0.0946, 0.8721], ["O", 0.446, 0.2961, 0.7799], ["O", 0.312, 0.5844, 0.8872], ["O", 0.2745, 0.1126, 0.8231], ["O", 0.3906, 0.7881, 0.7019], ["O", 0.7935, 0.2006, 0.9975], ["O", 0.805, 0.8931, 0.7039], ["O", 0.9094, 0.9077, 0.3155], ["Nb", 0.1092, 0.325, 0.138], ["O", 0.4601, 0.1885, 0.0012], ["O", 0.6841, 0.0331, 0.4154], ["O", 0.6976, 0.599, 0.522], ["O", 0.2464, 0.3734, 0.8564], ["O", 0.1002, 0.6612, 0.9611], ["O", 0.75, 0.8441, 0.1735], ["O", 0.1136, 0.2641, 0.2867], ["O", 0.9673, 0.6344, 0.5357], ["O", 0.5916, 0.6211, 0.1856], ["O", 0.678, 0.6994, 0.7413], ["O", 0.6792, 0.8817, 0.8839], ["O", 0.2598, 0.6272, 0.1606], ["O", 0.7331, 0.6592, 0.957], ["O", 0.2369, 0.9474, 0.6131], ["Hf", 0.783, 0.3601, 0.0767], ["Nb", 0.3442, 0.6492, 0.6046], ["O", 0.0889, 0.8405, 0.0892], ["O", 0.1867, 0.0999, 0.4242], ["O", 0.4176, 0.0159, 0.4471], ["O", 0.5984, 0.8066, 0.4066], ["Hf", 0.6417, 0.7673, 0.5906], ["O", 0.5265, 0.489, 0.4202], ["Hf", 0.0758, 0.6163, 0.14], ["Hf", 0.7472, 0.882, 0.3492], ["Nb", 0.2713, 0.9769, 0.4618], ["Hf", 0.034, 0.652, 0.6854], ["O", 0.3715, 0.5183, 0.6774], ["O", 0.0518, 0.3667, 0.4632], ["O", 0.9191, 0.0321, 0.0873], ["O", 0.5863, 0.4956, 0.8061], ["Hf", 0.4241, 0.4529, 0.8309], ["O", 0.6023, 0.9237, 0.6284], ["O", 0.6796, 0.1288, 0.6479], ["Nb", 0.3234, 0.9176, 0.7513], ["Nb", 0.2562, 0.6927, 0.3243], ["O", 0.282, 0.6089, 0.4551]]}, "structure_after_r2scan": {"lattice_angstrom": [[11.46, -0.114, 0.255], [-0.114, 11.746, 0.395], [0.255, 0.395, 11.692]], "sites_fractional": [["Hf", 0.1867, 0.2338, 0.4735], ["O", 0.2276, 0.2418, 0.6365], ["O", 0.006, 0.8039, 0.7495], ["Hf", 0.9096, 0.8859, 0.1085], ["O", 0.0877, 0.5205, 0.7891], ["O", 0.8781, 0.4903, 0.4051], ["O", 0.7365, 0.5013, 0.9898], ["O", 0.4006, 0.0489, 0.6795], ["O", 0.4679, 0.2194, 0.2452], ["O", 0.5733, 0.984, 0.0801], ["O", 0.5728, 0.2279, 0.45], ["O", 0.6696, 0.3396, 0.2784], ["O", 0.2517, 0.8438, 0.3301], ["O", 0.3348, 0.3138, 0.4235], ["Nb", 0.718, 0.2021, 0.3575], ["Hf", 0.6938, 0.1223, 0.0575], ["O", 0.8871, 0.2908, 0.2345], ["O", 0.4787, 0.9336, 0.8625], ["Hf", 0.5335, 0.0696, 0.5455], ["Nb", 0.4802, 0.3511, 0.3508], ["O", 0.9127, 0.8351, 0.9365], ["Hf", 0.4645, 0.1295, 0.8341], ["Nb", 0.7134, 0.5834, 0.8487], ["O", 0.4082, 0.6684, 0.2575], ["O", 0.8713, 0.5117, 0.1489], ["O", 0.4807, 0.7459, 0.0341], ["O", 0.8401, 0.2397, 0.4451], ["Nb", 0.4475, 0.2876, 0.1008], ["O", 0.922, 0.7153, 0.1346], ["O", 0.8645, 0.6185, 0.7843], ["O", 0.064, 0.4375, 0.2577], ["O", 0.8512, 0.1621, 0.7959], ["Nb", 0.2238, 0.2508, 0.7937], ["Hf", 0.959, 0.1612, 0.9371], ["O", 0.6244, 0.2782, 0.0799], ["O", 0.77, 0.8076, 0.4771], ["O", 0.2703, 0.2992, 0.127], ["O", 0.2409, 0.8668, 0.8197], ["Nb", 0.8288, 0.6444, 0.4454], ["Hf", 0.7576, 0.6439, 0.1156], ["O", 0.0678, 0.2589, 0.8325], ["Hf", 0.5607, 0.6462, 0.3331], ["Nb", 0.9565, 0.3601, 0.374], ["Nb", 0.5947, 0.8579, 0.0008], ["O", 0.43, 0.4322, 0.2147], ["O", 0.468, 0.4363, 0.0037], ["Hf", 0.4158, 0.5836, 0.1], ["O", 0.0441, 0.0238, 0.8583], ["O", 0.7467, 0.6577, 0.2996], ["Nb", 0.0806, 0.8788, 0.8944], ["Nb", 0.1668, 0.5296, 0.9215], ["Hf", 0.824, 0.8165, 0.7944], ["Nb", 0.7345, 0.0664, 0.7672], ["O", 0.08, 0.6644, 0.2956], ["O", 0.0894, 0.4406, 0.0462], ["O", 0.4871, 0.6752, 0.5061], ["O", 0.0599, 0.19, 0.0708], ["O", 0.7167, 0.0938, 0.2367], ["O", 0.193, 0.6857, 0.6531], ["O", 0.6325, 0.1263, 0.8963], ["O", 0.4308, 0.2893, 0.7801], ["O", 0.3286, 0.5798, 0.9273], ["O", 0.2817, 0.1202, 0.8583], ["O", 0.4292, 0.7352, 0.713], ["O", 0.8311, 0.2553, 0.0114], ["O", 0.8141, 0.9544, 0.6867], ["O", 0.8807, 0.9103, 0.2721], ["Nb", 0.1152, 0.2985, 0.1619], ["O", 0.4362, 0.1749, 0.0015], ["O", 0.6854, 0.0432, 0.4484], ["O", 0.7059, 0.6004, 0.536], ["O", 0.2575, 0.3842, 0.8782], ["O", 0.0958, 0.6586, 0.9787], ["O", 0.7219, 0.8246, 0.113], ["O", 0.1051, 0.2323, 0.3144], ["O", 0.959, 0.6572, 0.539], ["O", 0.5919, 0.5943, 0.1642], ["O", 0.6837, 0.7284, 0.7298], ["O", 0.709, 0.9246, 0.8756], ["O", 0.2399, 0.6028, 0.1583], ["O", 0.7032, 0.7104, 0.9444], ["O", 0.3118, 0.8643, 0.5749], ["Hf", 0.7768, 0.3673, 0.1226], ["Nb", 0.3412, 0.6475, 0.6019], ["O", 0.0825, 0.894, 0.0517], ["O", 0.1773, 0.0607, 0.473], ["O", 0.419, 0.0327, 0.4217], ["O", 0.5864, 0.8156, 0.358], ["Hf", 0.619, 0.7613, 0.5753], ["O", 0.5368, 0.484, 0.4049], ["Hf", 0.0415, 0.589, 0.1488], ["Hf", 0.7228, 0.921, 0.3378], ["Nb", 0.2834, 0.949, 0.444], ["Hf", 0.0266, 0.652, 0.6901], ["O", 0.3605, 0.5116, 0.6799], ["O", 0.0534, 0.3374, 0.4973], ["O", 0.8486, 0.0377, 0.0312], ["O", 0.5916, 0.5073, 0.7883], ["Hf", 0.4261, 0.4489, 0.8331], ["O", 0.552, 0.909, 0.6119], ["O", 0.6117, 0.1331, 0.683], ["Nb", 0.3864, 0.8885, 0.7414], ["Nb", 0.2407, 0.6832, 0.3092], ["O", 0.2689, 0.6146, 0.4513]]}, "notes_on_the_results": {"why_null": "Values of dielectric_dependent_pbe0_with_vibrations that aren't known to be sound are left out."}, "run_times": ["r²SCAN and HSE06 on the channel's crystal in our DFT code (8 atoms): 8 s on 16 vCPUs (Intel Xeon).", "melt and quench of the insulator on the channel with PET-MAD, 10 runs (271 atoms): 576 to 1,947 s each on 16 vCPUs (AMD EPYC, Intel Xeon).", "r²SCAN relaxation of the stack in our DFT code, 10 runs (367 atoms): 253 to 1,104 s each on 16 vCPUs (AMD EPYC, Intel Xeon).", "melt, quench and vibrations of the glass with PET-MAD, on its energy's gradient, 6 runs (104 atoms): 3,554 to 3,708 s each on 4 vCPUs (AMD EPYC).", "r²SCAN relaxation of the glass in our DFT code, 6 runs (104 atoms): 164 to 990 s each on 16 vCPUs (AMD EPYC, Intel Xeon).", "levels of the glass in our DFT code, once with HSE06 and twice with dielectric-dependent PBE0, 6 runs (104 atoms): 339 to 436 s each on 16 vCPUs (AMD EPYC)."]}